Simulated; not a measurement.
{"formula": "PbPdSi(P2O7)2", "space_group": "P2_1/m", "property": "dielectric response", "method": {"name": "r²SCAN perturbation theory, at 0 K", "program": "dft", "known_error": "In our tests of r²SCAN on salts of Pb or Bi, without spin–orbit coupling, the static permittivity was typically 17% from the measured one and up to 68% (12 crystals), and no electronic permittivity under 10 was compared with a measurement."}, "notes": ["The indices and the reflectance, at normal incidence, hold well below the gap and above the vibrations, and the polarisability is by Clausius and Mossotti's relation. A single permittivity is a mean over directions, and the single index and the reflectance follow from the mean electronic permittivity. The principal indices are listed lowest first, and the birefringence is their spread.", "Tensors have x along a and y in the plane of a and b, and a Born tensor is that of the atom at its site's listed position, with a row for each direction of the field. An element's sites are numbered in the structure's order.", "The listed frequencies are harmonic, at Γ and transverse, with each degenerate set given once. Stability away from Γ wasn't calculated.", "The remaining notes are on the crystal's structure and ground state.", "In our tests on compounds of Rh, Ir, Pd, Pt or Au with oxygen or a halogen, the gap in r²SCAN was typically 30 to 50% narrower than HSE06's, which may itself be too wide."], "values": {"static_permittivity": 9.67, "electronic_permittivity": 3.25, "ionic_permittivity": 6.42, "refractive_index": 1.8, "principal_refractive_indices": [1.741, 1.818, 1.847], "birefringence": 0.107, "reflectance_below_the_gap": 0.082, "electronic_polarisability_Å3_per_formula_unit": 25.7, "static_permittivity_tensor": [[9.35, 0, 0.8], [0, 9.54, 0], [0.8, 0, 10.1]], "electronic_permittivity_tensor": [[3.34, 0, 0.15], [0, 3.3, 0], [0.15, 0, 3.1]], "born_charges_e": [{"site": "Pb", "mean": 3.2, "tensor": [[3.22, 0, 0.15], [0, 2.95, 0], [0.11, 0, 3.44]]}, {"site": "Pd", "mean": 1.66, "tensor": [[2.39, 0, 0.79], [0, 1.88, 0], [0.81, 0, 0.7]]}, {"site": "Si", "mean": 4.75, "tensor": [[4.44, 0.81, 0.6], [-0.73, 5.34, 0], [-0.18, 0.15, 4.48]]}, {"site": "P1", "mean": 3.92, "tensor": [[4.04, -0.09, -1.32], [0.21, 4.09, 0.31], [0.19, -0.16, 3.62]]}, {"site": "P2", "mean": 3.8, "tensor": [[3.39, -0.44, 0.3], [0.12, 4.08, -0.69], [0.06, -0.09, 3.92]]}, {"site": "O1", "mean": -1.89, "tensor": [[-1.35, 0.3, -0.07], [0.22, -2.31, 1.04], [-0.17, 0.94, -2.01]]}, {"site": "O2", "mean": -1.65, "tensor": [[-2.02, -0.97, 0.41], [-0.87, -1.56, 0.38], [-0.01, 0.11, -1.36]]}, {"site": "O3", "mean": -1.87, "tensor": [[-2.14, -0.57, 0.45], [-0.5, -1.97, 0.48], [0.7, 0.33, -1.5]]}, {"site": "O4", "mean": -1.67, "tensor": [[-1.9, -0.9, 0.45], [-0.92, -1.63, 0.38], [0.05, 0.28, -1.47]]}, {"site": "O5", "mean": -1.84, "tensor": [[-1.17, 0.27, -0.36], [0.32, -1.41, 0.54], [-0.63, 0.44, -2.93]]}, {"site": "O6", "mean": -1.87, "tensor": [[-2.1, -0.8, -0.65], [-0.84, -2.08, -0.49], [-0.56, -0.4, -1.43]]}, {"site": "O7", "mean": -1.74, "tensor": [[-1.78, -0.15, 0.02], [-0.02, -2.3, 0.14], [0.02, 0.25, -1.16]]}], "infrared_active_frequencies_cm-1": [40, 53, 64, 71, 86, 101, 118, 121, 152, 159, 181, 190, 252, 257, 267, 286, 294, 310, 322, 335, 343, 353, 356, 398, 401, 407, 412, 422, 431, 435, 446, 470, 471, 504, 508, 516, 528, 556, 576, 600, 610, 618, 625, 641, 659, 713, 718, 765, 789, 949, 979, 1030, 1031, 1036, 1056, 1081, 1087, 1105, 1122, 1123, 1143, 1179, 1265], "permittivity_that_each_adds": [0.26, 1.23, 1.14, 0.5, 0.31, 0.01, 0.14, 0.01, 0.01, 0.0, 0.02, 0.15, 0.02, 0.12, 0.0, 0.03, 0.05, 0.0, 0.01, 0.0, 0.03, 0.07, 0.03, 0.01, 0.12, 0.13, 0.03, 0.02, 0.09, 0.01, 0.09, 0.0, 0.2, 0.05, 0.12, 0.27, 0.04, 0.1, 0.04, 0.04, 0.0, 0.08, 0.03, 0.02, 0.01, 0.01, 0.03, 0.07, 0.01, 0.05, 0.15, 0.01, 0.08, 0.08, 0.01, 0.02, 0.03, 0.06, 0.01, 0.04, 0.03, 0.08, 0.0], "other_optical_frequencies_cm-1": [43, 46, 65, 70, 80, 107, 109, 127, 134, 165, 168, 176, 180, 219, 226, 249, 262, 273, 288, 309, 312, 318, 349, 357, 394, 400, 438, 443, 447, 448, 475, 479, 500, 505, 510, 530, 557, 558, 575, 578, 598, 614, 656, 670, 769, 771, 951, 960, 1022, 1024, 1035, 1054, 1063, 1066, 1104, 1110, 1117, 1130, 1261, 1263], "highest_polar_longitudinal_frequency_cm-1": 1269}, "structure": {"cell": {"a": 4.613, "b": 17.258, "c": 6.457, "beta": 102.1}, "sites": [["Pb", "2e", 0.1152, 0.25, 0.8623], ["Pd", "2e", 0.6236, 0.25, 0.3571], ["Si", "2a", 0, 0, 0], ["P", "4f", 0.1203, 0.1232, 0.3518], ["P", "4f", 0.432, 0.0861, 0.7774], ["O", "4f", 0.0655, 0.5683, 0.8059], ["O", "4f", 0.0677, 0.6702, 0.5247], ["O", "4f", 0.1578, 0.074, 0.872], ["O", "4f", 0.314, 0.1716, 0.236], ["O", "4f", 0.3271, 0.0718, 0.5268], ["O", "4f", 0.3442, 0.522, 0.159], ["O", "4f", 0.4652, 0.6685, 0.1859]], "relaxed_in": "r²SCAN", "starting_structure": "a calculated one from the Materials Project"}, "ground_state": {"method": "r²SCAN", "program": "dft", "energy_above_hull_meV_per_atom": 0, "magnetic_order": "none"}, "notes_on_the_results": {"notes": ["Of the 6.42 that the ions add to the mean permittivity, 1.23 comes from the vibration at 53 cm⁻¹ (kinetic energy 67% Pb, 15% O and 10% P) and 1.14 from that at 64 cm⁻¹ (68% Pb and 15% O). The lowest vibration that adds 0.1 or more is at 40 cm⁻¹ (55% O and 30% P), and adds 0.26. The polar vibrations' mean frequency, weighted by what each adds and taken over inverse squares, is 78 cm⁻¹.", "The lowest optical vibration's kinetic energy is 55% O and 30% P, and the highest one's 59% O and 40% P.", "The structure's symmetry forbids piezoelectricity."]}, "run_times": {"this_property": ["r²SCAN DFPT Γ-point phonons, permittivity and Born charges with their ground state (42 atoms, 30 k-points, further k-points of its own for the field's response): 1.9 min on 16 vCPUs (AMD EPYC)."]}}